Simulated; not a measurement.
{"formula": "FeSO4", "space_group": "Pnma", "property": "electric field gradients and quadrupole couplings", "method": {"name": "r²SCAN+U (U = 2.5 eV on Fe)", "program": "dft", "known_error": "In our tests on 74 crystals, none a known magnet or with a U, 83 quadrupole couplings lay typically 10% from the measured ones, but small ones can be far off, and in four salts with nearly degenerate d orbitals Fe's Mössbauer splittings were mostly 1.6 to 3 times too large."}, "notes": ["The gradients are for atoms at rest. Vzz is the tensor's principal value of largest size. A coupling is the size of eQVzz/h, for the isotope's tabulated quadrupole moment Q (Stone, IAEA, INDC(NDS)-0833, 2021). A site's number counts its element's sites in the structure's order.", "The gradients are those of the magnetic state, whose order, uneven filling of the orbitals or slight distortion can give a site a gradient or an asymmetry that the structure's symmetry forbids. Where it makes a site's atoms differ, the largest is given. An NQR line leaves out the hyperfine field of that order, which would split it.", "The remaining notes are on the crystal's structure and ground state.", "In our tests on oxides, the gap in r²SCAN with a U missed measured ones by 0.5 eV on average, and was about as often too wide as too narrow.", "r²SCAN+U can choose the wrong magnetic order, or give one to a crystal that really has none."], "caution": "The crystal's structure or ground state is in some doubt; see the notes after the results.", "values": {"sites": {"Fe": {"Vzz_1e21_V_per_m2": 15.5, "asymmetry": 0.35}, "S": {"Vzz_1e21_V_per_m2": -0.81, "asymmetry": 0.11, "isotope": "33S", "quadrupole_coupling_size_MHz": 1.36, "highest_NQR_line_MHz": 0.684}, "O1": {"Vzz_1e21_V_per_m2": 14.2, "asymmetry": 0.24, "Vzz_axis": "towards a neighbouring S", "isotope": "17O", "quadrupole_coupling_size_MHz": 8.77, "highest_NQR_line_MHz": 2.6}, "O2": {"Vzz_1e21_V_per_m2": 14.4, "asymmetry": 0.33, "Vzz_axis": "along a (towards a neighbouring S)", "isotope": "17O", "quadrupole_coupling_size_MHz": 8.9, "highest_NQR_line_MHz": 2.61}, "O3": {"Vzz_1e21_V_per_m2": 14.0, "asymmetry": 0.21, "Vzz_axis": "towards a neighbouring S", "isotope": "17O", "quadrupole_coupling_size_MHz": 8.67, "highest_NQR_line_MHz": 2.58}}}, "structure": {"cell": {"a": 8.752, "b": 6.8, "c": 4.808}, "sites": [["Fe", "4a", 0, 0, 0], ["S", "4c", 0.1777, 0.25, 0.4769], ["O", "4c", 0.1217, 0.25, 0.7682], ["O", "4c", 0.3488, 0.25, 0.4685], ["O", "8d", 0.1255, 0.0701, 0.3377]], "relaxed_in": "r²SCAN+U (U = 2.5 eV on Fe)", "starting_structure": "a measured one from the Crystallography Open Database"}, "ground_state": {"method": "r²SCAN+U", "program": "dft", "energy_above_hull_meV_per_atom": 0, "magnetic_order": "antiferromagnetic"}, "notes_on_the_results": {"notes": ["By Löwdin's projections, O1's p orbital along the axis of Vzz holds 1.46 electrons, and the two across it 1.80 each on average; O2's p orbital along the axis of Vzz holds 1.46 electrons, and the two across it 1.81 each on average; O3's p orbital along the axis of Vzz holds 1.47 electrons, and the two across it 1.80 each on average. These counts move charge from anions to cations, so they compare only between sites with like neighbours, and to about 0.03 electron. In our tests such counts followed large changes of a gradient, but not always those of about 10%.", "The remaining notes are on the crystal's structure and ground state.", "The electrons with a U may settle in several states, and this is the lowest that a search found in this cell."]}, "run_times": {"this_property": ["r²SCAN+U single point with electric field gradients (24 atoms, 144 k-points, spin-polarised): 36 s on 16 vCPUs (AMD EPYC).", "r²SCAN+U single point (24 atoms, 144 k-points, spin-polarised): 44 s on 16 vCPUs (AMD EPYC).", "Together these used 21 vCPU-minutes."]}}